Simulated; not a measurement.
{"defect": "interstitial H", "place": "7.8 Å from the electrode's outer plane at interface 1, in the monoclinic HfO₂", "stack": "monoclinic HfO₂(010) between Mo(110) electrodes with 5.6 more O per nm²", "series": ["Interstitial H, in a stack of monoclinic HfO₂(010) between Mo(110) electrodes with 5.6 more O per nm², by its depth"], "model": "The clean cell has 255 atoms and an area of 107 Å², with sides of 10.6 and 10.2 Å. It repeats the electrode and the oxide with no vacuum, so it's a shorted capacitor with two interfaces, whose outer planes of metal are 21.5 Å apart. The electrode is 5 atomic planes of bcc Mo(110). It's strained by +2.5% and −1.0% in the plane, to fit the oxide, which has r²SCAN's lattice. The oxide has 6 O atoms beyond its formula for each interface. From interface 1 to 2, its planes of 8 cations have 14, 16, 16, 16, 16, 16, 16 and 14 O atoms before, between and after them. The learned potential PET-MAD annealed its faces from 2200 K, with springs that kept the electrode whole and the layers from mixing. r²SCAN took the lowest of 3 such stacks, tried 14 local disturbances on it (none of the last round lowered it by over 0.06 eV), and relaxed its atoms and period. It is one model, and a real interface has many structures.", "method": "Plane-wave PAW DFT, with waves that fade out about a cutoff of 510 eV and end at 561, a shifted 2×2×1 k-mesh and 0.2 eV of Gaussian smearing, extrapolated to none. The meta-GGA r²SCAN and the screened hybrid HSE06 each relaxed all the atoms, and the meta-GGA LAK is a single point on r²SCAN's structures. Each functional's last run had a search for lower electronic states, and a free spin unless a note says otherwise. A hybrid gives the oxide the widest gap of these, and is the least suited to the metal. The learned potential PET-MAD relaxed 28 starts at this site. r²SCAN relaxed 3 of the resulting forms, and then the lowest with its ions moved as for a higher and a lower charge. HSE06 began from r²SCAN's lowest, from any near rival of another charge, and with those moves if a level lay near the Fermi level. Before r²SCAN's lowest form was chosen, another learned potential relaxed 64 distortions of the best so far, and r²SCAN relaxed 3 of the new forms that it gave. The lattice is the clean stack's. Every formation energy includes r²SCAN's step to a 4×4×1 mesh, which is −0.00 eV. The oxide's band edges are its bulk's in the same functional, lined up by the potential at its inner atoms. The cell is neutral, so any charge on the defect comes from the electrodes, whose Fermi level sets it. Every value is for this cell's 9.4 × 10¹³ defects per cm², with no correction to a lone defect. Inside the oxide that density favours smaller charges, lowers a positive defect's levels and raises a negative one's. No value has vibrations or temperature.", "known_errors": "Against 10 measured barriers for electrons, in stacks with stoichiometric interfaces, HSE06 was 1.34 eV off on average (42% of their size), mostly too low. That failed our check, as it did no better between like cases than predicting no change. Against 8 measured barriers for electrons, in stacks with oxidised interfaces, HSE06 was 0.80 eV off on average (25% of their size), mostly too low. That failed our check, as it did no better between like cases than predicting no change. A defect's shift of the barrier had the measured sign in 9 of 9 cases in HSE06, as a median over sites, though 7 of those medians were under 0.1 eV. No formation energy or size of a shift was checked. Where this model's barriers differ from a real gate's, a defect inside the oxide can take another charge there, and its energy differs by about its charge times that. In r²SCAN, doubling the cell's area (at one k-point) lowered the formation energies of charged defects inside the oxide by 0.07 to 0.21 eV in HfO₂ (four cases, averaging 3.5% of their mean size) and by 0.4 to 0.5 eV in SiO₂ (three, 23%). It moved two in amorphous Al₂O₃ by −0.1 and +0.7 eV, the second of which had rebuilt the small cell's glass, and two at an interface by up to 0.06 eV. A harder search, from other random starts, agreed within 0.02 eV in 22 of 23 sampled cases, and lowered one O vacancy in a glass by 1.4 eV (23%). Both used only PET-MAD. Further starts from another learned potential lowered 5 of 50 cases by over 0.1 eV, by a median of 0.4 eV (19%) and up to 4.8, and the method says whether this case had those. No search annealed, so a lower form can still be missed, above all in a glass.", "notes": ["In HSE06 charge −1 is only 0.06 eV higher.", "In LAK charge +1 is only 0.03 eV higher.", "In r²SCAN charge +1 is only 0.07 eV higher.", "Only places within 3 to 4 Å of one void were tried."], "conventions": "A formation energy exchanges atoms with H₂ molecules. Edges and peaks count from the Fermi level, and the near atoms' places from the defect, with z rising through the oxide from interface 1 to 2. The barrier runs from the Fermi level to the oxide's conduction edge, and HSE06's is for its own relaxed stack. The bands' shift fades towards a far electrode because the two are shorted. A peak is one in the density of Kohn–Sham states on the oxide's atoms near the defect, between −5 and +2.8 eV, and isn't a charge transition level. An orbital of both spins that lay wholly on those atoms would count as two states. The defect's charge state counts from the clean site, and is inferred from the count of electrons, the spin and the electrode's gain of Bader electrons, where those agree. Other charge states are given if they were found within 0.7 eV in r²SCAN, or 0.35 in HSE06. The electrode's gain is a tenth to four fifths of the charge, since the oxide's polarisation offsets part of it, and its outer layer can take part.", "formation_energy_eV": {"HSE06": 1.34, "LAK": 1.47, "r²SCAN": 1.34}, "inferred_charge_state": {"HSE06": "+1", "LAK": "−1", "r²SCAN": "−1"}, "other_charge_states_found_eV_higher": {"HSE06": {"−1": 0.06}, "LAK": {"+1": 0.03}, "r²SCAN": {"+1": 0.07}}, "electron_barrier_of_the_clean_interface_eV": {"HSE06": 1.67, "LAK": 1.47, "r²SCAN": 1.32}, "agreement_of_the_functionals": {"formation_energy": "the same sign in all, with a spread of 0.13 eV, or 9% of its mean size"}, "relaxed_structure": {"HSE06": {"place": "5.5 Å from the electrode's outer plane at interface 1, in the monoclinic HfO₂", "bonds_angstrom": {"H256": {"O117": 0.98}}, "largest_move_of_a_host_atom_angstrom": {"within 5 Å": 0.23, "beyond": 0.08}, "near_atoms_angstrom": {"H256": [0.0, 0.0, 0.0], "O117": [0.56, -0.24, 0.77], "O93": [-0.26, -0.93, -1.56], "O96": [1.05, 1.61, -1.25], "Hf109": [0.75, -2.17, -0.29], "O101": [-1.58, 1.66, -1.13], "Hf112": [2.48, 0.76, 0.22], "Hf133": [-0.26, 0.86, 2.51], "O129": [-1.97, -0.21, 1.82], "O126": [1.22, 2.11, 1.4], "O104": [2.48, -0.99, -0.9], "Hf85": [-0.34, 0.78, -2.81], "O123": [-1.44, 2.21, 1.34], "Hf113": [-2.91, 0.82, 0.29], "Hf111": [-0.17, 3.08, -0.2], "O105": [-2.86, -0.93, -0.74], "O121": [-0.55, -2.87, 1.28]}}, "r²SCAN": {"bonds_angstrom": {"H256": {"Hf112": 1.97, "Hf133": 2.01, "Hf138": 2.43}}, "largest_move_of_a_host_atom_angstrom": {"within 5 Å": 0.39, "beyond": 0.08}}}, "other_minima_without_the_electronic_search": {"HSE06": [{"eV_higher": 0.06, "bonded_to": "three Hf"}], "r²SCAN": [{"eV_higher": 0.07, "bonded_to": "one O"}, {"eV_higher": 0.18, "bonded_to": "one O"}, {"eV_higher": 0.22, "bonded_to": "one O"}]}, "electrons": {"HSE06": {"oxide_edges_nearest_the_defect_in_the_clean_stack_eV": {"valence": -4.03, "conduction": 1.65}, "those_edges_as_the_layer_of_defects_shifts_them_eV": {"valence": -4.28, "conduction": 1.4}, "peaks_that_it_adds_in_that_gap": "none found", "bader_electrons_gained_by_the_electrode": 0.38, "bader_charges": {"H256": 0.61, "O117": -1.34}, "their_changes_from_the_clean_stack": {"O117": 0.02}, "spin_on_the_near_atoms_muB": 0.0, "shift_of_the_oxide's_bands_eV_by_distance_from_that_interface": {"5 Å": -0.2, "9 Å": -0.28, "12 Å": -0.22, "15 Å": -0.15, "17 Å": -0.08}}, "LAK": {"oxide_edges_nearest_the_defect_in_the_clean_stack_eV": {"valence": -3.37, "conduction": 1.43}, "those_edges_as_the_layer_of_defects_shifts_them_eV": {"valence": -3.08, "conduction": 1.72}, "peaks_that_it_adds_in_that_gap": [{"eV": -2.13, "state": "filled", "states_on_the_near_atoms": 1.7, "mostly_on": ["H256", "O128", "O126"]}], "bader_electrons_gained_by_the_electrode": -0.38, "bader_charges": {"H256": -0.56, "Hf112": 2.71, "Hf133": 2.73, "Hf138": 2.77}, "their_changes_from_the_clean_stack": {"Hf112": -0.06, "Hf133": -0.05, "Hf138": -0.01}, "spin_on_the_near_atoms_muB": 0.0, "shift_of_the_oxide's_bands_eV_by_distance_from_that_interface": {"4 Å": 0.18, "8 Å": 0.29, "12 Å": 0.24, "15 Å": 0.16, "17 Å": 0.08}}, "r²SCAN": {"oxide_edges_nearest_the_defect_in_the_clean_stack_eV": {"valence": -3.3, "conduction": 1.28}, "those_edges_as_the_layer_of_defects_shifts_them_eV": {"valence": -3.02, "conduction": 1.56}, "peaks_that_it_adds_in_that_gap": [{"eV": -2.04, "state": "filled", "states_on_the_near_atoms": 1.7, "mostly_on": ["H256", "O128", "O126"]}], "bader_electrons_gained_by_the_electrode": -0.36, "bader_charges": {"H256": -0.53, "Hf112": 2.65, "Hf133": 2.67, "Hf138": 2.72}, "their_changes_from_the_clean_stack": {"Hf112": -0.07, "Hf133": -0.06, "Hf138": -0.01}, "spin_on_the_near_atoms_muB": 0.0, "shift_of_the_oxide's_bands_eV_by_distance_from_that_interface": {"4 Å": 0.18, "8 Å": 0.28, "12 Å": 0.23, "15 Å": 0.15, "17 Å": 0.07}}}, "run_times": ["search of the defect's forms with the learned potential PET-MAD (256 atoms): 171 s on 16 vCPUs (Intel Xeon).", "relaxation with r²SCAN (255 atoms): 154 s on 16 vCPUs (AMD EPYC).", "single point with r²SCAN, 2 runs (255 atoms): 282 to 1,104 s each on 32 vCPUs (AMD EPYC).", "relaxation with r²SCAN, 8 runs (256 atoms): 400 to 1,849 s each on 32 vCPUs (AMD EPYC, Intel Xeon).", "relaxations with a learned potential, and not DFT (256 atoms): 14 s on one shared H100.", "single point with r²SCAN, 3 runs (256 atoms): 19 to 66 s each on one H100.", "single point with HSE06, 3 runs (255 to 256 atoms): 253 to 297 s each on one H100.", "relaxation with HSE06 (255 atoms): 40 s on one H200.", "single point with HSE06 (255 atoms): 215 s on one H200.", "relaxation with HSE06, 2 runs (256 atoms): 58 s each on one H100.", "single point with LAK (255 atoms): 1,455 s on 32 vCPUs (AMD EPYC).", "single point with LAK, 2 runs (256 atoms): 78 to 81 s each on one H100."]}